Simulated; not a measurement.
{"formula": "CaH2P2O7", "space_group": "C2/c", "property": "phonon spectrum", "method": {"name": "harmonic phonons by finite displacements in r²SCAN", "program": "The DFT code for the forces and phonopy 4.13 for the interpolation, with our own scripts for the force constants and sums", "known_error": "In our tests of r²SCAN on insulators without moments, the highest optical frequency at Γ, without any longitudinal shift, was typically 1.3% from the measured one (91 crystals) and the entropy at 298 K 1.2% (62), with nine in ten within about 6 and 4%, but one soft polar mode was 30% too low."}, "notes": ["The force constants are from frozen waves at 6 distinct wavevectors, on a superlattice that is at least 10 Å across.", "The LO–TO splitting is from Born charges and ε∞ found by perturbation theory with r²SCAN.", "The optical frequencies at Γ are without the shift of the longitudinal modes.", "The sums over the modes are given whether or not the crystal survives to each temperature, and leave out anharmonicity and thermal expansion.", "An instability between the calculated wavevectors could be missed, as could a weak one to a uniform strain.", "The Debye temperature is that of a Debye spectrum with the same mean frequency, and can lie far from the usual one, which rests on the sound waves.", "The dispersion's lines are in the reciprocal axes of the conventional cell, and run from Γ up to the wave that doubles the primitive cell. A point with * is interpolated, which is least sure for the lowest branches, and can make a real mode imaginary. At ζ = 0 the longitudinal modes have their shift for that direction.", "Wavevectors q are in the reciprocal axes of the conventional cell.", "The remaining notes are on the crystal's structure and ground state.", "The gap in r²SCAN is typically 20 to 30% too narrow, by our tests."], "values": {"has_imaginary_modes": false, "highest_frequency_cm-1": 2923, "optical_frequencies_at_gamma_cm-1": [93, 95, 112, 117, 122, 128, 129, 132, 142, 154, 158, 160, 171, 179, 203, 210, 223, 250, 258, 264, 286, 296, 330, 350, 363, 386, 388, 391, 391, 458, 459, 467, 470, 488, 492, 526, 538, 555, 570, 587, 588, 736, 736, 862, 865, 914, 914, 915, 931, 932, 947, 957, 965, 1098, 1100, 1103, 1154, 1216, 1220, 1229, 1232, 1287, 1293, 1307, 1314, 2765, 2772, 2826, 2832], "highest_longitudinal_frequency_at_gamma_cm-1": 2923, "frequencies_at_zone_boundary_cm-1": {"q = (1/2, 1/2, 0)": [51, 65, 83, 88, 89, 94, 115, 119, 124, 131, 138, 156, 158, 176, 179, 185, 194, 209, 212, 223, 233, 245, 268, 283, 288, 308, 350, 359, 389, 390, 396, 397, 459, 459, 475, 488, 497, 504, 526, 542, 547, 562, 583, 585, 740, 743, 878, 886, 895, 912, 927, 929, 938, 947, 973, 989, 1085, 1099, 1112, 1125, 1219, 1222, 1232, 1251, 1294, 1304, 1315, 1342, 2804, 2808, 2835, 2847], "q = (0, 0, 1/2)": [56, 56, 72, 72, 85, 85, 119, 119, 122, 122, 132, 132, 156, 156, 170, 170, 201, 201, 221, 221, 251, 251, 284, 284, 324, 324, 358, 358, 388, 388, 391, 391, 463, 463, 469, 469, 490, 490, 534, 534, 569, 569, 588, 588, 736, 736, 866, 866, 914, 914, 919, 919, 948, 948, 965, 965, 1102, 1102, 1153, 1153, 1220, 1220, 1231, 1231, 1301, 1301, 1311, 1311, 2768, 2768, 2834, 2834], "q = (1/2, 1/2, 1/2)": [62, 72, 80, 88, 90, 106, 112, 116, 125, 132, 139, 148, 158, 173, 181, 185, 194, 203, 205, 222, 240, 246, 272, 274, 300, 301, 351, 358, 387, 391, 395, 397, 458, 461, 478, 485, 499, 500, 529, 541, 543, 564, 584, 586, 740, 743, 880, 882, 898, 912, 921, 934, 938, 947, 975, 989, 1085, 1098, 1117, 1122, 1218, 1220, 1238, 1255, 1283, 1300, 1330, 1334, 2804, 2814, 2829, 2845], "q = (1, 0, 0)": [65, 73, 80, 85, 97, 108, 125, 128, 129, 134, 146, 149, 160, 166, 183, 187, 189, 202, 205, 209, 256, 257, 277, 286, 292, 313, 335, 355, 385, 389, 391, 397, 461, 468, 494, 495, 501, 504, 518, 521, 541, 545, 571, 577, 741, 757, 886, 887, 889, 906, 908, 930, 961, 973, 979, 981, 1059, 1063, 1127, 1142, 1225, 1227, 1241, 1246, 1280, 1306, 1311, 1339, 2763, 2780, 2863, 2895], "q = (1, 0, 1/2)": [73, 73, 89, 89, 107, 107, 122, 122, 126, 126, 143, 143, 164, 164, 185, 185, 195, 195, 208, 208, 266, 266, 273, 273, 304, 304, 346, 346, 386, 386, 393, 393, 465, 465, 491, 491, 504, 504, 521, 521, 543, 543, 574, 574, 748, 748, 886, 886, 895, 895, 921, 921, 966, 966, 982, 982, 1061, 1061, 1134, 1134, 1229, 1229, 1236, 1236, 1298, 1298, 1324, 1324, 2770, 2770, 2880, 2880]}, "dispersion_cm-1": {"(ζ, 0, 0)": {"ζ = 0": [0, 0, 0, 93, 95, 113, 117, 122, 128, 129, 134, 142, 154, 158, 164, 171, 179, 203, 220, 223, 258, 264, 265, 296, 298, 330, 350, 370, 386, 391, 391, 393, 459, 467, 470, 472, 488, 492, 538, 539, 566, 570, 587, 588, 736, 736, 865, 885, 914, 915, 931, 932, 933, 957, 965, 1000, 1098, 1100, 1103, 1154, 1216, 1226, 1229, 1232, 1293, 1307, 1314, 1318, 2765, 2772, 2826, 2832], "ζ = 1/2*": [63, 66, 77, 85, 91, 111, 119, 119, 128, 131, 140, 148, 156, 157, 172, 175, 181, 198, 201, 224, 256, 260, 262, 280, 307, 309, 353, 356, 380, 385, 396, 403, 458, 459, 485, 489, 493, 495, 534, 539, 553, 557, 582, 583, 738, 747, 878, 886, 902, 912, 917, 942, 945, 948, 978, 1000, 1075, 1080, 1120, 1151, 1222, 1223, 1231, 1239, 1293, 1302, 1313, 1329, 2764, 2778, 2844, 2862], "ζ = 1": [65, 73, 80, 85, 97, 108, 125, 128, 129, 134, 146, 149, 160, 166, 183, 187, 189, 202, 205, 209, 256, 257, 277, 286, 292, 313, 335, 355, 385, 389, 391, 397, 461, 468, 494, 495, 501, 504, 518, 521, 541, 545, 571, 577, 741, 757, 886, 887, 889, 906, 908, 930, 961, 973, 979, 981, 1059, 1063, 1127, 1142, 1225, 1227, 1241, 1246, 1280, 1306, 1311, 1339, 2763, 2780, 2863, 2895]}, "(0, ζ, 0)": {"ζ = 0": [0, 0, 0, 93, 95, 112, 122, 126, 129, 131, 132, 142, 158, 160, 162, 171, 179, 210, 212, 228, 250, 258, 272, 286, 296, 336, 350, 363, 386, 388, 391, 423, 458, 459, 467, 470, 488, 498, 526, 538, 555, 570, 587, 588, 736, 749, 862, 865, 914, 914, 923, 931, 934, 947, 957, 965, 1098, 1100, 1118, 1154, 1216, 1220, 1232, 1265, 1287, 1293, 1314, 1350, 2765, 2826, 2832, 2923], "ζ = 1/2*": [57, 67, 74, 83, 90, 112, 112, 116, 127, 134, 140, 155, 162, 165, 172, 182, 197, 200, 224, 227, 236, 262, 269, 283, 291, 315, 348, 358, 387, 391, 395, 406, 460, 469, 475, 482, 484, 503, 520, 530, 544, 564, 580, 582, 741, 752, 874, 877, 899, 910, 915, 926, 949, 963, 964, 974, 1080, 1097, 1113, 1131, 1216, 1226, 1244, 1255, 1287, 1304, 1314, 1345, 2795, 2813, 2819, 2911], "ζ = 1": [65, 73, 80, 85, 97, 108, 125, 128, 129, 134, 146, 149, 160, 166, 183, 187, 189, 202, 205, 209, 256, 257, 277, 286, 292, 313, 335, 355, 385, 389, 391, 397, 461, 468, 494, 495, 501, 504, 518, 521, 541, 545, 571, 577, 741, 757, 886, 887, 889, 906, 908, 930, 961, 973, 979, 981, 1059, 1063, 1127, 1142, 1225, 1227, 1241, 1246, 1280, 1306, 1311, 1339, 2763, 2780, 2863, 2895]}, "(0, 0, ζ)": {"ζ = 0": [0, 0, 0, 93, 95, 112, 117, 122, 128, 129, 132, 142, 154, 158, 171, 172, 179, 203, 221, 223, 250, 258, 265, 296, 320, 330, 350, 366, 386, 391, 391, 391, 459, 467, 467, 470, 488, 492, 529, 538, 567, 570, 587, 588, 736, 736, 865, 867, 914, 915, 915, 931, 932, 957, 965, 966, 1100, 1103, 1152, 1154, 1216, 1226, 1229, 1232, 1293, 1307, 1307, 1314, 2765, 2772, 2826, 2841], "ζ = 1/4*": [34, 34, 41, 88, 89, 109, 115, 119, 124, 124, 131, 139, 154, 158, 170, 171, 187, 209, 219, 222, 250, 254, 273, 293, 321, 328, 352, 364, 386, 390, 391, 392, 460, 465, 468, 469, 489, 491, 531, 537, 568, 570, 587, 588, 736, 736, 865, 866, 913, 914, 916, 924, 940, 954, 965, 966, 1100, 1103, 1152, 1154, 1217, 1224, 1229, 1232, 1296, 1306, 1308, 1313, 2766, 2770, 2829, 2839], "ζ = 1/2": [56, 56, 72, 72, 85, 85, 119, 119, 122, 122, 132, 132, 156, 156, 170, 170, 201, 201, 221, 221, 251, 251, 284, 284, 324, 324, 358, 358, 388, 388, 391, 391, 463, 463, 469, 469, 490, 490, 534, 534, 569, 569, 588, 588, 736, 736, 866, 866, 914, 914, 919, 919, 948, 948, 965, 965, 1102, 1102, 1153, 1153, 1220, 1220, 1231, 1231, 1301, 1301, 1311, 1311, 2768, 2768, 2834, 2834]}}, "density_of_states": {"bin_width_cm-1": 200, "percent_of_modes": [24, 20, 17, 3, 14, 6, 11, 0, 0, 0, 0, 0, 0, 2, 4]}, "mean_frequency_cm-1": 688, "mean_frequency_by_element_cm-1": {"Ca": 221, "H": 1594, "P": 636, "O": 511}, "debye_temperature_of_the_mean_frequency_K": 1321, "widest_gap_cm-1": 1413, "branch_groups": [{"branches": 28, "range_cm-1": [0, 372], "kinetic_energy_percent": {"O": 65, "Ca": 20, "P": 13}}, {"branches": 4, "range_cm-1": [379, 423], "kinetic_energy_percent": {"O": 89}}, {"branches": 6, "range_cm-1": [456, 506], "kinetic_energy_percent": {"O": 76, "P": 19}}, {"branches": 6, "range_cm-1": [518, 588], "kinetic_energy_percent": {"O": 70, "P": 26}}, {"branches": 2, "range_cm-1": [735, 757], "kinetic_energy_percent": {"O": 57, "P": 40}}, {"branches": 10, "range_cm-1": [862, 1016], "kinetic_energy_percent": {"O": 45, "H": 38, "P": 17}}, {"branches": 4, "range_cm-1": [1059, 1167], "kinetic_energy_percent": {"O": 71, "P": 28}}, {"branches": 4, "range_cm-1": [1213, 1265], "kinetic_energy_percent": {"O": 47, "H": 26, "P": 27}}, {"branches": 4, "range_cm-1": [1280, 1350], "kinetic_energy_percent": {"H": 65, "O": 18, "P": 16}}, {"branches": 4, "range_cm-1": [2763, 2923], "kinetic_energy_percent": {"H": 93}}], "zero_point_energy_meV_per_atom": 128.0, "vibrational_free_energy_meV_per_atom": {"50 K": 128, "100 K": 126, "200 K": 119, "298 K": 107, "600 K": 41, "1000 K": -93}, "vibrational_entropy_J_per_K_mol_atoms": {"50 K": 1.2, "100 K": 4.1, "200 K": 9.9, "298 K": 14.8, "600 K": 26.6, "1000 K": 37.4}, "isochoric_heat_capacity_J_per_K_mol_atoms": {"50 K": 2.5, "100 K": 6.0, "200 K": 10.8, "298 K": 14.1, "600 K": 19.5, "1000 K": 22.2}, "isochoric_specific_heat_at_298_K_J_per_g_K": 0.781, "mean_on_site_force_constant_N_per_m": {"Ca": 141, "H": 194, "P": 1055, "O": 402}, "rms_displacement_along_one_axis_at_298_K_Å": {"Ca": 0.095, "H": 0.156, "P": 0.092, "O": 0.12}, "rms_displacement_along_one_axis_at_0_K_Å": {"Ca": 0.049, "H": 0.124, "P": 0.045, "O": 0.065}, "rms_displacement_by_axis_at_298_K_Å": {"Ca": {"a": 0.093, "b": 0.09, "c": 0.099}, "H": {"a": 0.164, "b": 0.139, "c": 0.166}, "P": {"a": 0.088, "b": 0.086, "c": 0.099}, "O": {"a": 0.12, "b": 0.105, "c": 0.129}}}, "structure": {"cell": {"a": 7.355, "b": 8.094, "c": 9.81, "beta": 100.97}, "sites": [["Ca", "4a", 0, 0, 0], ["H", "8f", 0.2138, 0.293, 0.1509], ["P", "8f", 0.1643, 0.3849, 0.6907], ["O", "4e", 0, 0.5252, 0.25], ["O", "8f", 0.0918, 0.24, 0.6049], ["O", "8f", 0.1949, 0.1728, 0.174], ["O", "8f", 0.2433, 0.0206, 0.8755]], "relaxed_in": "r²SCAN", "starting_structure": "a calculated one from the Materials Project"}, "ground_state": {"method": "r²SCAN", "program": "dft", "energy_above_hull_meV_per_atom": 0, "magnetic_order": "none"}, "notes_on_the_results": {"notes": ["The zone's boundary is listed only where a wave doubles the cell. The softest mode there has 67% of its kinetic energy on O and 24% on P. O moves furthest."]}, "run_times": {"this_property": ["r²SCAN single point (24 atoms, 64 k-points): 18 s on 4 vCPUs (AMD EPYC).", "r²SCAN single point, 171 runs: from 6 s (24 atoms, 64 k-points) to 26 s (48 atoms, 32 k-points) on 16 vCPUs (AMD EPYC), summing to 47 min.", "r²SCAN DFPT permittivity and Born charges with their ground state (24 atoms, 30 k-points, further k-points of its own for the field's response): 14 s on 16 vCPUs (AMD EPYC).", "phonopy, phonon spectrum and thermal properties from given force constants (24 atoms): 8 s on 4 vCPUs (AMD EPYC).", "phonopy, phonon density of states from given force constants (24 atoms): 4 s on 4 vCPUs (AMD EPYC).", "phonopy, phonon dispersion from given force constants (24 atoms): 3 s on 4 vCPUs (AMD EPYC).", "Together these used 13 vCPU-hours."]}}